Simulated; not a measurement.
{"formula": "TaB2", "space_group": "P6/mmm", "property": "barrier to an atom's migration", "of": {"atom": "B", "mechanism": "interstitial", "path": "the easiest"}, "method": {"name": "a search for hops in the learned potential PET-MAD, which gave no path to be calculated in r²SCAN", "program": "UPET 0.3.1 and ASE 3.30", "known_error": "For self-interstitials in our tests, plain r²SCAN was within 0.06 eV of the measured barrier in four pure metals, and 0.8 eV above it in platinum."}, "notes": ["Within one search, any second potential only recalculates the energies, with no atom moved, and its figures aren't given here.", "The values leave out spin–orbit coupling."], "values": {"barrier_eV": null}, "structure": {"cell": {"a": 3.09, "c": 3.306}, "sites": [["Ta", "1a", 0, 0, 0], ["B", "2d", "1/3", "2/3", 0.5]], "relaxed_in": "r²SCAN", "starting_structure": "a measured one from the Crystallography Open Database"}, "ground_state": {"method": "r²SCAN", "program": "dft", "energy_above_hull_meV_per_atom": 65, "magnetic_order": "none"}, "notes_on_the_results": {"notes": ["No barrier is given, since in the learned potential PET-MAD the atoms round the interstitial rearrange too far for it to be followed from site to site, which can be a sign that the crystal itself is unstable. That rests on structures that the potential relaxed and DFT didn't."]}, "run_times": {"this_property": ["The learned potential PET-MAD, relaxations and nudged elastic bands for an interstitial's hops, unfinished (55 atoms): 45 s on 16 vCPUs (Intel Xeon)."]}}